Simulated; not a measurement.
{"formula": "Ca2MgSi2O7", "space_group": "P-42_1m", "property": "Bader charges", "method": {"name": "r²SCAN, with Bader's analysis of the density", "program": "our DFT code", "known_error": "In our tests on over 100 crystals, our DFT code's and VASP's mean charges of an element differed by 0.01 e in the median, and by about 0.3 e at most, in perchlorates, where our DFT code's match a calculation with all the electrons."}, "notes": ["Sites are numbered by element in the order of the structure's list, and are given only where an element's atoms differ by 0.05 e or more.", "A Bader charge is not an oxidation state: in a salt it's usually smaller, and in an alloy it also counts how the atoms share the space.", "Our own script averages the atoms' charges, and gives any maximum of the density on a bond between two like atoms of a non-metal or metalloid to those atoms.", "The remaining notes are on the crystal's structure and ground state.", "The gap in r²SCAN is typically 20 to 30% too narrow, by our tests."], "values": {"mean_charges_e": {"Ca": 1.66, "Mg": 1.75, "Si": 3.3, "O": -1.67}, "charges_of_unlike_sites_e": {"O1": -1.71, "O2": -1.65, "O3": -1.67}, "mean_basin_volumes_Å3": {"Ca": 12.5, "Mg": 4.8, "Si": 2.8, "O": 16.7}}, "structure": {"cell": {"a": 7.821, "c": 4.984}, "sites": [["Ca", "4e", 0.1682, 0.6682, 0.4956], ["Mg", "2a", 0, 0, 0], ["Si", "4e", 0.3591, 0.8591, 0.0689], ["O", "2c", 0, 0.5, 0.8143], ["O", "4e", 0.3582, 0.8582, 0.7477], ["O", "8f", 0.0819, 0.1847, 0.7812]], "relaxed_in": "r²SCAN", "starting_structure": "a calculated one from the Materials Project"}, "ground_state": {"method": "r²SCAN", "program": "our DFT code", "energy_above_hull_meV_per_atom": 21, "magnetic_order": "none"}, "run_times": {"this_property": ["Our DFT code, r²SCAN single point with Bader charges (24 atoms, 128 k-points): 41 s on 4 vCPUs (Intel Xeon)."]}}